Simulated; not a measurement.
{"formula": "EuSnTeO6", "space_group": "P312", "property": "plasma frequency and Fermi velocity", "method": {"name": "r²SCAN", "program": "The DFT code and BoltzTraP2 26.3.1", "known_error": "In our tests on 28 metals, its plasma frequencies missed the measured ones by 13% in the median and were mostly too high, most of all in the magnets Fe and FeSn, at 1.7 and 2.6 times the measured."}, "notes": ["BoltzTraP2 interpolated the bands from 1656 irreducible k-points. The sums over the Fermi surface are at 300 K, without spin–orbit coupling, averaged over magnetic domains. The plasma frequency is Drude's, unscreened. All electrons are taken to have one mean free path λ, which isn't calculated. Correlations that make electrons heavier are left out.", "r²SCAN puts europium's filled 4f states too high, so the real crystal may be a semiconductor, with no Fermi surface.", "These are the figures of the magnetic order that is given, and can change much with that order.", "The remaining notes are on the crystal's structure and ground state.", "r²SCAN can make the volume of a compound of divalent Eu 5% too small.", "r²SCAN can choose the wrong magnetic order in a metal."], "caution": "The crystal's structure or ground state is in some doubt; see the notes after the results.", "values": {"plasma_frequency_eV": 0.78, "rms_fermi_velocity_1e5_m_per_s": 0.91, "resistivity_times_mean_free_path_1e-16_ohm_m2": 133, "lowest_plasma_frequency_eV": 0.66, "highest_plasma_frequency_eV": 0.83, "resistivity_times_mean_free_path_along_best_axis_1e-16_ohm_m2": 123, "resistivity_times_mean_free_path_along_worst_axis_1e-16_ohm_m2": 138}, "structure": {"cell": {"a": 5.349, "c": 5.229}, "sites": [["Eu", "1a", 0, 0, 0], ["Sn", "1d", "1/3", "2/3", 0.5], ["Te", "1f", "2/3", "1/3", 0.5], ["O", "6l", 0.3803, 0.0163, 0.7109]], "relaxed_in": "r²SCAN", "starting_structure": "a calculated one from the Alexandria database"}, "ground_state": {"method": "r²SCAN", "program": "dft", "energy_above_hull_meV_per_atom": 55, "magnetic_order": "antiferromagnetic", "kind_of_order_is_decided_in_this_method": false}, "notes_on_the_results": {"notes": ["The plasma frequency is 0.83 eV in the ab plane and 0.66 along c, with a root mean square of 0.78. On their own k-mesh, these sums have 0.41 states per eV and atom at the Fermi level.", "The resistivity times λ is 138 × 10⁻¹⁶ Ω m² in the ab plane and 123 along c, with a harmonic mean of 133.", "The remaining notes are on the crystal's structure and ground state.", "The magnetic order is undecided, since the lowest states are too close to rank with confidence.", "r²SCAN puts europium's filled 4f states too high, which often closes a gap. In that functional the crystal's electrons nearly fill whole bands, so the real one may well be a semiconductor.", "Spin–orbit coupling takes the ground state's density of states at the Fermi level from 0.34 to 0.72 per eV per atom. So large a change may come from a sharp peak, and is then unreliable."]}, "run_times": {"this_property": ["r²SCAN single point with band energies, 8 runs (18 atoms, 768 k-points, spin-polarised): from 82 s (bands at 90 k-points) to 3.2 min (bands at 828 k-points) on 16 vCPUs, summing to 20 min.", "BoltzTraP2, band interpolation and Boltzmann transport, 4 runs (18 atoms, 18 bands): from 4 s (90 irreducible k-points) to 14 s (1,656 irreducible k-points) on 4 vCPUs (Intel Xeon), summing to 27 s.", "Together these used 5.5 vCPU-hours."]}}